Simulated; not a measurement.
{"formula": "Pd", "space_group": "I4/mmm", "property": "electric field gradients and quadrupole couplings", "method": {"name": "r²SCAN", "program": "our DFT code", "known_error": "In our tests on 74 crystals, 83 quadrupole couplings of various elements lay typically 10% from the measured ones, and within 25% four times in five, though small ones can be far off."}, "notes": ["The gradients are for atoms at rest. Vzz is the tensor's principal value of largest size. A coupling is the size of eQVzz/h, for the isotope's tabulated quadrupole moment Q (Stone, IAEA, INDC(NDS)-0833, 2021).", "The gradient at Pd is what is left of large parts that cancel. In our repeats of gradients over 0.3 × 10²¹ V/m² that passed our other checks, our DFT code's and VASP's sizes differed by over a quarter at 3 of 36 sites of Pd and 12 of 55 of Pt."], "caution": "The crystal's structure or ground state is in some doubt; see the notes after the results.", "structure": {"cell": {"a": 3.226, "c": 2.891}, "sites": [["Pd", "2a", 0, 0, 0]], "relaxed_in": "r²SCAN", "starting_structure": "a calculated one from the Alexandria database"}, "values": {"sites": {"Pd": {"Vzz_1e21_V_per_m2": -1.45, "asymmetry": 0.0, "Vzz_axis": "along c (towards a neighbouring Pd)", "isotope": "105Pd", "quadrupole_coupling_size_MHz": 23.1, "highest_NQR_line_MHz": 6.93}}}, "ground_state": {"method": "r²SCAN", "program": "our DFT code", "energy_above_hull_meV_per_atom": 50, "magnetic_order": "none"}, "notes_on_the_results": {"notes": ["By Löwdin's projections, Pd's d orbitals hold 9.28 electrons, and dxy + dx²−y² − (dxz + dyz)/2 − dz² is −0.01, with z along the axis of Vzz. These counts move charge from anions to cations, so they compare only between sites with like neighbours, and to about 0.03 electron. A positive imbalance makes Vzz more positive, but uneven p orbitals, which aren't counted, often outweigh it.", "The remaining notes are on the crystal's structure and ground state.", "Another structure of this formula, a measured one (COD 9008478) in space group Fm-3m, lies 49 meV per atom below the crystal."]}, "run_times": {"this_property": ["Our DFT code, r²SCAN single point with electric field gradients, 2 runs (1 atom): 9 s (30×30×30 k-mesh) and 24 s (41×41×41 k-mesh) on 4 vCPUs (AMD EPYC).", "Our DFT code, r²SCAN single point (1 atom, 24×24×24 k-mesh): 6 s on 4 vCPUs (AMD EPYC).", "Together these used 2.6 vCPU-minutes."]}}